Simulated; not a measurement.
{"formula": "CoAuSn4", "space_group": "P4/mmm", "property": "relaxed structure and formation energy", "method": {"name": "r²SCAN", "program": "dft", "known_error": "On magnetic metals in our tests, it missed measured formation enthalpies by 0.08 eV per atom and volumes by 2% on average. Its competing phases and elements may have used any of our builds. Put on one zero, their energies agreed within 0.13 meV per atom in nine of ten, but about one magnetic run in fifty ended in another state."}, "notes": ["A learned potential took the relaxation's first steps, and DFT finished it. No distortion of lower symmetry was looked for, except any that an order of spins or orbitals brings, so the crystal may be unstable against one.", "The values with spin–orbit coupling rest on a further run, with no atom moved and the spins started along c. All the others leave it out.", "The hull is built from a list of measured and predicted phases of these elements, in the same method. Most of those were relaxed by a learned potential and then loosely by DFT, which in a few left the potential's cell as it was.", "In our tests the cohesive energies of 22 transition metals missed by 0.4 eV per atom on average, and a compound carries its elements' errors in proportion.", "The states at the Fermi level are averaged over about 0.1 eV.", "The formation energy is relative to ferromagnetic fcc Co (lower in r²SCAN than its usual form), fcc Au and grey Sn.", "Our list of phases has no other structure of this formula, so none was compared.", "r²SCAN puts the magnetic metals Cr, Fe and Co too low in energy beside many of their compounds, so one that has been made can seem unstable, most of all where that element is among its competing phases. In our tests, the formation energies of CoSb, Co₂P, Zr₂Co, HfCo₂, FeGe, FeSi and Cr₃Si lay about 0.1 to 0.2 eV per atom above measured ones, but those of Pt's alloys with Cr or Fe (CrPt₃, FePt, FePt₃ and Fe₃Pt) lay about as far below. r²SCAN puts grey tin, the reference for Sn, about 0.1 eV per atom too far below white tin, the metal (against the real difference in Mehl et al., arXiv:2010.07168). So a metal's formation energy can be about 0.1 eV too high for each Sn atom, as our fit to measured intermetallics also finds, with a wide scatter. That changes its energy above the hull only where elemental Sn is a competing phase."], "caution": "Some of these results are doubtful; see the notes after them.", "structure": {"cell": {"a": 4.497, "c": 6.604}, "sites": [["Co", "1a", 0, 0, 0], ["Au", "1d", 0.5, 0.5, 0.5], ["Sn", "4i", 0, 0.5, 0.2306]], "relaxed_in": "r²SCAN", "before_relaxation": {"source": "a calculated one from the Alexandria database", "space_group": "P4/mmm", "cell": {"a": 4.506, "c": 6.747}, "sites": [["Co", "1a", 0, 0, 0], ["Au", "1d", 0.5, 0.5, 0.5], ["Sn", "4i", 0, 0.5, 0.2281]]}}, "values": {"formation_energy_eV_per_atom": 0.021, "energy_above_hull_meV_per_atom": 69, "cohesive_energy_eV_per_atom": 3.51, "band_gap_eV": 0.0, "states_at_fermi_level_per_eV_per_atom": 0.39, "unenhanced_sommerfeld_coefficient_mJ_per_K2_per_mol_of_atoms": 0.91, "density_g_per_cm3": 9.09, "volume_Å3_per_atom": 22.25, "magnetic_order": "ferromagnetic", "kind_of_order_is_decided_in_this_method": false, "net_moment_μB_per_formula_unit": 0.51, "formation_energy_with_spin_orbit_eV_per_atom": 0.017, "band_gap_with_spin_orbit_eV": 0.0, "states_at_fermi_level_with_spin_orbit_per_eV_per_atom": 0.41, "dimensions_of_bonding": 3, "is_polar": false, "nearest_neighbours_Å": {"Co–Sn": 2.72, "Au–Sn": 2.87}, "neighbours": {"Co": "8 Sn at 2.72 Å [cube]", "Au": "8 Sn at 2.87 Å [cube]", "Sn": "2 Co at 2.72 Å, 2 Au at 2.87 Å and 5 Sn (1 at 3.05 and 4 at 3.18 Å)"}, "lowest_mixture_of_other_formulas": [{"formula": "Au2Sn3", "space_group": "Pnma", "share_of_atoms": 0.417, "formation_energy_eV_per_atom": -0.115, "structure_is_from": "our own calculations"}, {"formula": "Sn", "share_of_atoms": 0.417}, {"formula": "Co", "share_of_atoms": 0.167}], "energy_above_that_mixture_meV_per_atom": 69}, "notes_on_the_results": {"notes": ["The magnetic order is undecided, since the lowest states are too close to rank with confidence. DFT often gives a metal weak moments that the real one lacks, so this one's may not be real."]}, "run_times": {"relaxation_and_ground_state": ["The learned potential PET-OMat, first guess at the structure, which DFT may not use (6 atoms): 12 s on 4 vCPUs (AMD EPYC).", "r²SCAN single point, 12 runs: from 7 s (6 atoms, 256 k-points, light settings) to 47 s (12 atoms, 128 k-points, spin-polarised, light settings) on 4 vCPUs (AMD EPYC), summing to 4.8 min.", "r²SCAN single point (12 atoms, 400 k-points, spin-polarised): 21 s on 16 vCPUs (AMD EPYC).", "r²SCAN relaxation, 3 runs (6 atoms): from 10 s (800 k-points, 4 steps) to 14 s (294 k-points, spin-polarised, 5 steps) on 16 vCPUs (AMD EPYC), summing to 37 s.", "r²SCAN single point with band energies (6 atoms, 800 k-points, bands at 160 k-points, spin-polarised): 13 s on 16 vCPUs (AMD EPYC).", "r²SCAN single point with density of states (6 atoms, 245 k-points, 1,960-point k-mesh for the density of states, spin-polarised): 10 s on 16 vCPUs (AMD EPYC).", "r²SCAN+SOC single point with density of states (6 atoms, 245 k-points, 1,960-point k-mesh for the density of states): 27 s on 16 vCPUs (AMD EPYC).", "Together these used 49 vCPU-minutes."]}}